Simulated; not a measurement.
{"formula": "CaCo3(CO3)4", "space_group": "P1", "property": "refractive index and optical absorption", "method": {"name": "r²SCAN+U by independent particles, moved to HSE06's gap, without excitons, local fields, phonons or spin–orbit coupling", "program": "dft", "known_error": "We have no test on magnets, and in our tests on 54 other crystals with direct gaps over 1.2 eV, it missed the refractive index measured below the gap by 3% on average."}, "notes": ["In a magnet one shift for all transitions is crude, and those within an ion's own shell, which colour many such crystals, are missing.", "The onsets share the error of HSE06's gap. In our tests on 44 magnetic insulators of 3d metals, HSE06 missed the measured gap, mostly an edge of absorption, by 0.7 eV on average, and was usually too wide.", "The remaining notes are on the crystal's structure and ground state.", "In our tests on oxides, the gap in r²SCAN with a U missed measured ones by 0.5 eV on average, and was about as often too wide as too narrow.", "r²SCAN+U can choose the wrong magnetic order, or give one to a crystal that really has none.", "With a U, an order of the d orbitals can distort a crystal far more than it really does."], "caution": "The crystal's structure or ground state is in some doubt; see the notes after the results.", "structure": {"cell": {"a": 6.097, "b": 6.099, "c": 6.099, "alpha": 102.13, "beta": 102.98, "gamma": 103.73}, "sites": [["Ca", "1a", 0, 0, 0], ["Co", "1a", 0.4586, 0.0072, 0.5389], ["Co", "1a", 0.5341, 0.4643, 0.9921], ["Co", "1a", 0.993, 0.5451, 0.4528], ["C", "1a", 0.0398, 0.5043, 0.9533], ["C", "1a", 0.4959, 0.5068, 0.4949], ["C", "1a", 0.4958, 0.9615, 0.0381], ["C", "1a", 0.9527, 0.0473, 0.4951], ["O", "1a", 0.0276, 0.6263, 0.8061], ["O", "1a", 0.0863, 0.912, 0.4891], ["O", "1a", 0.1827, 0.3816, 0.9748], ["O", "1a", 0.3616, 0.64, 0.4964], ["O", "1a", 0.3785, 0.9779, 0.1873], ["O", "1a", 0.4901, 0.0962, 0.9011], ["O", "1a", 0.4976, 0.3708, 0.6302], ["O", "1a", 0.6169, 0.8173, 0.0183], ["O", "1a", 0.6291, 0.5092, 0.3589], ["O", "1a", 0.8118, 0.0292, 0.622], ["O", "1a", 0.9027, 0.5081, 0.0864], ["O", "1a", 0.9663, 0.1936, 0.3721]], "relaxed_in": "r²SCAN+U (U = 2.3 eV on Co)", "starting_structure": "a calculated one from the Alexandria database"}, "values": {"refractive_index_at_long_wavelengths": 1.75, "electronic_permittivity": 3.05, "refractive_index_at_589_nm": 1.77, "refractive_index_at_589_nm_by_polarisation": {"at 64° from a": 1.63, "at 29° from c": 1.83, "at 29° from a": 1.84}, "birefringence_at_long_wavelengths": 0.198, "birefringence_at_589_nm": 0.21, "abbe_number": 47, "onset_of_direct_absorption_at_1_per_μm_eV": 4.83, "onset_above_band_gap_eV": 0.06, "onset_of_direct_absorption_at_10_per_μm_eV": 5.99, "direct_absorption_at_589_nm_per_μm": 0, "efficiency_of_an_ideal_solar_cell_0.5_μm_thick_by_direct_absorption_percent": 0.0}, "ground_state": {"method": "r²SCAN+U", "program": "dft", "energy_above_hull_meV_per_atom": 23, "magnetic_order": "antiferromagnetic", "kind_of_order_is_decided_in_this_method": false}, "notes_on_the_results": {"notes": ["Every transition is moved up by 1.17 eV, which makes the least direct gap 4.81 eV, as in HSE06. The band gap in HSE06 is 4.78 eV, and without phonons nothing is absorbed between the two.", "The transition across r²SCAN+U's least direct gap is weak: its Kane energy 2|p|²/m is 0.02 eV, as a mean over polarisations. The first transition at that point whose mean Kane energy is 1 eV or more lies 2.94 eV higher.", "The polarisations' onsets lie close together: their spread, from where one reaches 1 per μm to where all do, is 0.07 eV.", "Up to 12 eV, the mean ε₂, smoothed, has a peak of 2.8 at 8.7 eV.", "The remaining notes are on the crystal's structure and ground state.", "The crystal's relaxation began in space group R32 with 20 atoms in the primitive cell, and didn't keep that symmetry.", "The magnetic order is undecided, since the lowest states are too close to rank with confidence.", "The gap depends on the order: in r²SCAN+U and on the same k-points, another state, with a net moment of 3.0 μB per formula unit, has a gap that is 0.16 eV narrower."]}, "run_times": {"this_property": ["HSE06 single point with band energies (40 atoms, 18 k-points, bands at 8 k-points, spin-polarised): 6.0 min on 16 vCPUs (AMD EPYC).", "r²SCAN+U single point with independent-particle optics, 2 runs (40 atoms, 108 k-points, spin-polarised): 8.3 min (1 k-point for the optics, 102 empty bands) and 57 min (139 empty bands) on 16 vCPUs (AMD EPYC).", "Together these used 19 vCPU-hours."]}}